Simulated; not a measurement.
{"formula": "Zr3NbAl12", "space_group": "P4mm", "property": "plasma frequency and Fermi velocity", "method": {"name": "r²SCAN", "program": "The DFT code and BoltzTraP2 26.3.1", "known_error": "In our tests on 28 metals, its plasma frequencies missed the measured ones by 13% in the median and were mostly too high, most of all in the magnets Fe and FeSn, at 1.7 and 2.6 times the measured."}, "notes": ["BoltzTraP2 interpolated the bands from 507 irreducible k-points. The sums over the Fermi surface are at 300 K, without spin–orbit coupling. The plasma frequency is Drude's, unscreened. All electrons are taken to have one mean free path λ, which isn't calculated. Correlations that make electrons heavier are left out."], "structure": {"cell": {"a": 3.97, "c": 17.096}, "sites": [["Zr", "1a", 0, 0, 0], ["Zr", "1a", 0, 0, 0.2419], ["Zr", "1b", 0.5, 0.5, 0.5062], ["Nb", "1b", 0.5, 0.5, 0.7421], ["Al", "1a", 0, 0, 0.5009], ["Al", "1a", 0, 0, 0.7491], ["Al", "1b", 0.5, 0.5, 0.2483], ["Al", "1b", 0.5, 0.5, 0.9975], ["Al", "2c", 0.5, 0, 0.1215], ["Al", "2c", 0.5, 0, 0.3745], ["Al", "2c", 0.5, 0, 0.6264], ["Al", "2c", 0.5, 0, 0.8694]], "relaxed_in": "r²SCAN", "starting_structure": "a calculated one from the Materials Project"}, "values": {"plasma_frequency_eV": 3.77, "rms_fermi_velocity_1e5_m_per_s": 5.8, "resistivity_times_mean_free_path_1e-16_ohm_m2": 23.1, "lowest_plasma_frequency_eV": 2.67, "highest_plasma_frequency_eV": 4.21, "resistivity_times_mean_free_path_along_best_axis_1e-16_ohm_m2": 18.7, "resistivity_times_mean_free_path_along_worst_axis_1e-16_ohm_m2": 43.7}, "ground_state": {"method": "r²SCAN", "program": "dft", "energy_above_hull_meV_per_atom": 26, "magnetic_order": "none"}, "notes_on_the_results": {"notes": ["The plasma frequency is 4.21 eV in the ab plane and 2.67 along c, with a root mean square of 3.77. On their own k-mesh, these sums have 0.27 states per eV and atom at the Fermi level.", "The resistivity times λ is 18.7 × 10⁻¹⁶ Ω m² in the ab plane and 43.7 along c, with a harmonic mean of 23.1."]}, "run_times": {"this_property": ["r²SCAN single point with band energies, 7 runs (16 atoms, 196 k-points): from 7 s (bands at 44 k-points) to 31 s (bands at 320 k-points) on 16 vCPUs (AMD EPYC), summing to 2.4 min.", "BoltzTraP2, band interpolation and Boltzmann transport, 4 runs (16 atoms, 7 bands): from 5 s (44 irreducible k-points) to 5 s (507 irreducible k-points) on 4 vCPUs (AMD EPYC), summing to 20 s.", "Together these used 40 vCPU-minutes."]}}